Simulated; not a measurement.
{"formula": "Ba(AsF6)F", "space_group": "P-1", "property": "point defect", "of": {"defect": "K on Ba's site"}, "method": {"name": "HSE06 supercell at one k-point, with the atoms held where r²SCAN left them after a search in PBEsol, and corrected for its size", "program": "VASP 6.6.1, with our DFT code for the band gap and the permittivities, and pydefect 0.10.1 for the correction"}, "notes": ["Charges from +1 to −1 were calculated, in a supercell of 90 atoms whose images lie 10.9 Å apart. There, at one mean-value k-point, away from Γ, VASP relaxed nine defect structures with PBEsol, and then, with r²SCAN, the best at each charge that the defect held. A relaxation stops, often at its first step in the second functional, once it is predicted to gain under 4 meV more in the first or 8 meV in the second, and that gain is counted. One that runs out of steps may have up to 50 meV left. The size correction (after Kumagai and Oba) uses a static permittivity of 6.8 to 8.1 by axis.", "This K has no valence electron left to give once the defect's charge is −1, so at +1 the further holes are on the host's atoms. Only the nearest neighbours are listed, so longer bonds may be left out.", "The remaining notes are on the crystal's structure and ground state.", "The gap of a halide in r²SCAN is typically 25 to 35% too narrow, by our tests."], "caution": "Some of these results are doubtful; see the notes after them.", "values": {"host_band_gap_eV": 6.39, "stable_charges": [1, 0, -1], "transition_levels": [{"charges": "+1/0", "above_valence_band_eV": 0.26, "below_conduction_band_eV": 6.12}, {"charges": "0/-1", "above_valence_band_eV": 1.43, "below_conduction_band_eV": 4.95}]}, "structure": {"cell": {"a": 4.75, "b": 7.469, "c": 7.633, "alpha": 106.83, "beta": 102.17, "gamma": 90.23}, "sites": [["Ba", "2i", 0.1691, 0.3368, 0.2783], ["As", "2i", 0.3543, 0.1872, 0.7902], ["F", "2i", 0.0882, 0.0642, 0.846], ["F", "2i", 0.1305, 0.1816, 0.5783], ["F", "2i", 0.212, 0.3956, 0.9007], ["F", "2i", 0.2851, 0.5809, 0.5994], ["F", "2i", 0.3776, 0.6884, 0.2565], ["F", "2i", 0.4258, 0.7995, 0.9905], ["F", "2i", 0.4899, 0.977, 0.6895]], "relaxed_in": "r²SCAN", "starting_structure": "a guess, made by putting other elements into another crystal's structure, and relaxing or resizing it with learned potentials"}, "ground_state": {"method": "r²SCAN", "program": "our DFT code", "energy_above_hull_meV_per_atom": 0, "magnetic_order": "none"}, "notes_on_the_results": {"notes": ["VASP then ran HSE06 on three of the defect's structures and on the perfect cell, with the atoms held. Those are the states that were stable in r²SCAN or might become so, and the hybrid hasn't tested any other charge. The valence-band top is the perfect cell's highest level, moved by r²SCAN's step from its k-point to the true top, and the gap of 6.4 eV is HSE06's by our DFT code.", "As the Fermi level rises through the gap, the defect's charge goes from +1 to 0, then −1. (+1/0) lies 0.26 eV above the valence-band top and 6.12 eV below the conduction-band bottom. (0/−1) lies 1.43 eV above the valence-band top and 4.95 eV below the conduction-band bottom.", "Counting from the valence-band top, the study from r²SCAN's energies, in the same gap, has (+1/0) at 0.54 eV; (0/−1) at 1.55 eV.", "At a charge of −1, it has 11 F at 2.62 to 3.17 Å, where Ba had 11 F at 2.54 to 3.11 Å. At a charge of 0, with one unpaired electron and 98% of the atoms' spin on two F, it has 11 F at 2.62 to 3.13 Å, where Ba had 10 F at 2.54 to 3.09 Å, and lies 0.3 Å off the site. At a charge of +1, it has 8 F at 2.49 to 2.82 Å, where Ba had 10 F at 2.54 to 3.09 Å (of which 3 F are now 3.05 to 3.30 Å away), and lies 0.8 Å off the site, and 2 F atoms have moved 1.1 to 1.4 Å off their sites, and two F have formed a bond of 1.70 Å.", "In the study in r²SCAN, the last hole at a charge of +1 is bound hardly more deeply, if at all, than one that traps itself in the perfect crystal, which gains 1.82 eV with its self-interaction avoided. So it may belong or pass to the host, and that charge may not be stable. HSE06 often makes so wide a gap too narrow, by a few tenths of an eV or, in the widest, by over 2 eV, so levels may lie further from one edge or both than is given, and one just inside the true gap may be missed."], "on_the_method": {"known_error": "Only two deep acceptors' levels were checked, which were 0.06 and 0.13 eV deeper than measured."}}, "run_times": {"this_property": ["Our DFT code, r²SCAN single point (18 atoms, 45 k-points): 18 s on 4 vCPUs (AMD EPYC).", "Our DFT code, HSE06 single point with band energies (18 atoms, 24 k-points, bands at 3 k-points): 83 s on 16 vCPUs (AMD EPYC).", "Our DFT code, r²SCAN single point with band energies (18 atoms, 72 k-points, bands at 4 k-points): 8 s on 16 vCPUs (AMD EPYC).", "Our DFT code, r²SCAN DFPT Γ-point phonons, permittivity and Born charges with their ground state (18 atoms, 45 k-points, further k-points of its own for the field's response): 59 s on 16 vCPUs (AMD EPYC).", "pydefect, finite-size charge corrections, 10 runs: 2 to 3 s each on 4 vCPUs, summing to 24 s.", "Its runs, timed or not, include those on the perfect crystal, and the semilocal search for the defect's structures."]}}